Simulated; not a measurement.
{"formula": "NdSbO4", "space_group": "P2_1/c", "property": "electronic permittivity and Born charges", "method": {"name": "HSE06 perturbation theory, with the ions held, on the structure from r²SCAN", "program": "our DFT code", "known_error": "In our tests of HSE06 on 19 crystals without moments, the electronic permittivity was typically 2% from the measured one, and at worst 35% too low, but no tested crystal had 4f in the core."}, "notes": ["The indices and the reflectance, at normal incidence, hold well below the gap and above the vibrations, and the polarisability is by Clausius and Mossotti's relation. A single permittivity is a mean over directions, and the single index and the reflectance follow from the mean electronic permittivity. The principal indices are listed lowest first, and the birefringence is their spread.", "Tensors have x along a and y in the plane of a and b, and a Born tensor is that of the atom at its site's listed position, with a row for each direction of the field. An element's sites are numbered in the structure's order.", "The structure's stability wasn't tested in HSE06.", "The values leave out spin–orbit coupling.", "The remaining notes are on the crystal's structure and ground state.", "Nd is calculated as trivalent, with its 4f electrons held in the core, so their moment and levels are left out. Its PAW file is pslibrary's, regenerated with an added f projector that was set by agreement with VASP.", "The gap in r²SCAN is usually too narrow, but the 4f levels that are left out, above all Pr's and Tb's, can really lie inside a wide gap, and make the real one narrower still.", "The ground state's values with spin–orbit coupling are our DFT code's without it, plus the changes that VASP finds in r²SCAN, since our DFT code can't add it with our PAW files that hold 4f electrons in the core."], "caution": "Some of these results are doubtful; see the notes after them.", "values": {"electronic_permittivity": 3.93, "refractive_index": 1.98, "principal_refractive_indices": [1.952, 1.99, 2.008], "birefringence": 0.056, "reflectance_below_the_gap": 0.109, "electronic_polarisability_Å3_per_formula_unit": 9.44, "electronic_permittivity_tensor": [[3.82, 0, 0.03], [0, 4.03, 0], [0.03, 0, 3.96]], "born_charges_e": [{"site": "Nd", "mean": 4.03, "tensor": [[3.75, 0.16, -0.07], [0, 4.3, 0.03], [-0.11, 0.03, 4.03]]}, {"site": "Sb", "mean": 5.03, "tensor": [[4.79, -0.2, 0.03], [0.3, 5.08, -0.04], [0.04, 0.57, 5.22]]}, {"site": "O1", "mean": -2.36, "tensor": [[-2.64, 0, -0.18], [0, -2.38, 0.23], [-0.08, 0.22, -2.07]]}, {"site": "O2", "mean": -2.29, "tensor": [[-1.82, -0.28, -0.03], [-0.28, -2.58, -0.34], [-0.03, -0.37, -2.46]]}, {"site": "O3", "mean": -2.24, "tensor": [[-1.53, -0.36, 0.32], [-0.33, -1.96, -0.13], [0.26, 0.02, -3.21]]}, {"site": "O4", "mean": -2.17, "tensor": [[-2.55, -0.73, -0.08], [-0.57, -2.47, -0.38], [-0.08, -0.37, -1.5]]}]}, "structure": {"cell": {"a": 7.678, "b": 5.52, "c": 7.675, "beta": 100.36}, "sites": [["Nd", "4e", 0.1508, 0.2258, 0.3994], ["Sb", "4e", 0.3365, 0.7317, 0.1987], ["O", "4e", 0.1203, 0.5237, 0.1735], ["O", "4e", 0.1729, 0.5032, 0.6298], ["O", "4e", 0.3325, 0.6417, 0.9452], ["O", "4e", 0.4398, 0.0886, 0.7968]], "relaxed_in": "r²SCAN", "starting_structure": "a calculated one from the Materials Project"}, "ground_state": {"method": "r²SCAN", "program": "our DFT code", "energy_above_hull_meV_per_atom": 0, "magnetic_order_without_4f_moments": "none"}, "notes_on_the_results": {"notes": ["The field's k-mesh was a little too coarse. So HSE06's response is corrected by two thirds of the change that r²SCAN shows from that mesh to a converged one, since HSE06's electronic permittivity changed by about that share in our tests. Uncorrected, the mean electronic permittivity is 3.88.", "The remaining notes are on the crystal's structure and ground state.", "Learned potentials relaxed some other structures of this formula and put them higher, and DFT didn't calculate them, so one may still be lower."]}, "run_times": {"this_property": ["Our DFT code, HSE06 single point (24 atoms, 8 k-points): 62 s on 16 vCPUs (AMD EPYC).", "Our DFT code, HSE06 DFPT permittivity and Born charges with their ground state (24 atoms, 8 k-points): 10 min on 16 vCPUs (AMD EPYC).", "Our DFT code, r²SCAN DFPT permittivity and Born charges with their ground state, 2 runs (24 atoms): 71 s (8 k-points) and 4.2 min (32 k-points, 256-point k-mesh for the field's response in a reduced basis) on 16 vCPUs (AMD EPYC).", "Together these used 4.4 vCPU-hours."]}}